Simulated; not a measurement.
{"formula": "CoInNbS3", "space_group": "P2_1/m", "property": "orbital make-up of the electronic states", "method": {"name": "r²SCAN, with Löwdin's projections of the states", "program": "our DFT code", "known_error": "In our tests on 61 crystals, our DFT code and VASP agreed within 0.05 eV on a centre and 1 point on a share nine times in ten, but another choice of orbitals often changes a share by 10 to 60% of itself, and typically moves a centre by 0.1 eV, or by 0.3 for an early metal's d and 0.7 for a metal's p."}, "notes": ["Our DFT code projects the states on free atoms' orbitals, made orthogonal by Löwdin's method, and our own script averages over energy, so counts and shares are approximate.", "A shell's centre is the mean energy of the middle 80% of its filled states, over all its element's atoms, and its marks are the means around their 10% and 90% points. Its count includes its share of the bonds, so a formally empty shell has one too.", "Energies are from the Fermi level, and states are counted down to −12 eV, or −17 for In 5s, In 5p, Nb 4d and S 3p. A shell may have gaps between its marks, so its centre is a mean and needn't be a level. Weight in a distant band can pull a mark far out, and the centre too.", "Densities of states are of both spins, and are converged to about 5%, except beside narrow peaks and in dips. Those at the Fermi level are averaged over about 0.1 eV, so beside a steep edge they take in its tail.", "The rest of the states lies in shells that aren't named, such as most elements' outer s, or in no orbital, as between the atoms. Most metals' empty p shells aren't projected on, so their neighbours' counts and shares take in part of that weight.", "These states are calculated without spin–orbit coupling, which would split In 5p.", "The remaining notes are on the crystal's structure and ground state.", "r²SCAN can give a metal moments that are too large, or that the real one lacks, and can choose the wrong order.", "r²SCAN puts the magnetic metals Cr, Fe and Co too low in energy beside many of their compounds, so this crystal's energy above the hull may be too high."], "caution": "The crystal's structure or ground state is in some doubt; see the notes after the results.", "values": {"filled_shells": {"Co 3d": {"electrons_per_atom": 7.7, "centre_eV": -2.43, "lower_mark_eV": -5.0, "upper_mark_eV": -0.8}, "In 5s": {"electrons_per_atom": 1.7, "centre_eV": -3.8, "lower_mark_eV": -6.9, "upper_mark_eV": -1.5}, "In 5p": {"electrons_per_atom": 1.0, "centre_eV": null, "lower_mark_eV": null, "upper_mark_eV": -1.6}, "Nb 4d": {"electrons_per_atom": 4.0, "centre_eV": null, "lower_mark_eV": null, "upper_mark_eV": -0.9}, "S 3p": {"electrons_per_atom": 4.5, "centre_eV": -4.28, "lower_mark_eV": -6.3, "upper_mark_eV": -1.7}}, "states_at_the_fermi_level_per_eV_per_atom": 0.11, "mean_states_per_eV_per_atom_in_ranges_from_the_fermi_level": {"−1.5 to 0 eV": 0.51, "−0.3 to 0 eV": 0.3, "0 to 0.3 eV": 0.11, "0 to 1.5 eV": 0.51}, "shares_at_the_fermi_level_percent": {"Nb 4d": 38, "Co 3d": 34, "S 3p": 18, "In 5p": 3, "In 5s": 2, "the rest": 5}, "states_at_the_fermi_level_per_eV_per_atom_of_its_element": {"Co 3d": 0.23, "In 5s": 0.015, "In 5p": 0.018, "Nb 4d": 0.26, "S 3p": 0.04}}, "structure": {"cell": {"a": 7.883, "b": 3.474, "c": 9.966, "beta": 116.13}, "sites": [["Co", "2e", 0.0782, 0.25, 0.1078], ["In", "2e", 0.322, 0.25, 0.7902], ["Nb", "2e", 0.7139, 0.25, 0.6762], ["S", "2e", 0.07, 0.25, 0.3295], ["S", "2e", 0.5532, 0.25, 0.3839], ["S", "2e", 0.7664, 0.25, 0.9328]], "relaxed_in": "r²SCAN", "starting_structure": "a calculated one from the Alexandria database"}, "ground_state": {"method": "r²SCAN", "program": "our DFT code", "energy_above_hull_meV_per_atom": 114, "magnetic_order": "antiferromagnetic", "kind_of_order_is_decided_in_this_method": false}, "notes_on_the_results": {"notes": ["Part of In 5p lies far down, among the s bands, which pull its lower mark down to −14.0 eV, and can pull its centre too, which comes out at −5.70 eV, so neither is given as a value.", "Part of Nb 4d lies far down, among the s bands, which pull its lower mark down to −9.5 eV, and can pull its centre too, which comes out at −3.76 eV, so neither is given as a value.", "Within 1.5 eV of the Fermi level the density of states, per eV and atom and averaged over about 0.1 eV, is highest (0.95) at +0.70 eV. It stays above half of that from +0.48 to +1.08 eV. Within 1.5 eV of the Fermi level it is lowest (0.098) at +0.10 eV.", "The remaining notes are on the crystal's structure and ground state.", "The crystal's relaxation moved far from the starting structure.", "The magnetic order is undecided, since the lowest states are too close to rank with confidence.", "The ground state's bands, in r²SCAN, touch or overlap only slightly, and that functional can close a real gap."]}, "run_times": {"this_property": ["Our DFT code, r²SCAN single point with density of states (24 atoms, 120 k-points, 665-point k-mesh for the density of states, spin-polarised): 4.1 min on 16 vCPUs (AMD EPYC)."]}}